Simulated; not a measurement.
{"subject": "A step of wet etching: the Ge–H bond of Ge(GeH₃)₂(SiH₃)–H, attacked in water by peracetic acid, as an oxidant, with 3 further water molecules", "context": "The cluster is a free molecule that stands for one site of SiGe, with no lattice to hold it. The etchant is met in mixtures of HF, H₂O₂ and acetic acid. Clusters and etchants are crossed systematically, so this needn't be a workable etch, and one step's rate isn't a film's etch rate.", "cluster_smiles": "[SiH3][Ge:1]([GeH3])([GeH3])[H:2]", "etchant_smiles": "[OH:3][O:4]C(C)=O", "numbered_atoms": "1 is the centre, 2 leaves it, and 3 or an atom like it attacks, and parts from 4. Protons on N, O, S and halogens are free to move, so the names are of the starting forms.", "total_charge": 0, "method": {"search": "A learned potential (OrbMol-v2), with a correction for the solvent that we fitted to DFT, searched at random for the complexes, intermediates and saddles, with protons passing directly or by way of the other molecules. It kept only paths on which the named etchant breaks the named bond, though a water may bind the centre too, and which leave the cluster's other bonds whole. So an attack by another of the molecules, on another bond or on a capping group may be faster. Most of that search ran on a quicker network that we taught to copy the potential, which then refined the lowest. All structures are closed shells, so no path by way of radicals, or of the solid's own electrons and holes, was searched.", "structures_and_vibrations": "B3LYP-D4 in PySCF, in a C-PCM continuum of water with SMD's radii (but at least 2 Å for metals), then converged the lowest candidates, followed each saddle downhill to both its ends by relaxations in short steps, and gave the vibrations, by differences of its forces. Its basis is def2-SVP on H to F, and def2-TZVP on heavier atoms without the main groups' f functions, with diffuse functions on N, chalcogens and halogens. Every structure, vibration and energy here is from DFT or beyond. ", "energies": "Final energies are single points by PySCF, in the def2-TZVPD basis with density fitting, in SMD's continuum of water at 25 °C, with SMD18's radii for Br and I and at least 2 Å for each metal. Elements past Kr have def2's scalar-relativistic core potentials, and there is no other relativity, no spin–orbit coupling and no counterpoise correction. The second continuum is C-PCM, with 1.2 times the van der Waals radii (1.32 Å for H, and at least 2.4 Å for metals) and no surface tensions. The values in a vacuum are on the same structures. There most ions with two or more negative charges don't bind their last electrons, which only the basis holds in. CCSD(T) is a composite estimate of its basis limit in a vacuum, with ωB97M-V's solvation energy added: Hartree–Fock in quadruple zeta, MP2's correlation extrapolated from triple and quadruple zeta (both by PySCF), and Psi4's DLPNO-CCSD(T) less its local MP2 in triple zeta, with its normal cut-offs, but for a tight one on pairs and looser ones on triples. The bases are jun-cc-pV(n+d)Z for H, B to F and Al to Cl, cc-pwCVnZ for the d block, and aug-cc-pwCVnZ less its highest diffuse shell for the heavier p block, with core potentials from Cu on. The d block's outer cores and the heavier p block's d shells are correlated, and other cores are frozen. On 14 small reactions of ours, the local approximation was 0.014 eV (0.6% of their mean size) from canonical CCSD(T) on average, and at most 0.04 eV (3%), and bound every complex a little too weakly.", "charges_and_bond_orders": "Charges, Wiberg's bond orders (both in intrinsic atomic orbitals) and frontier levels are ωB97M-V's in SMD. Atoms are numbered by their lines in that point's own structure, and angles are in degrees.", "free_energies": "A free energy adds to each method's energy the zero-point and thermal terms of a rigid rotor and harmonic oscillator, with Grimme's free-rotor entropy for soft modes, at 1 mol/L. Each state is the lowest arrangement that was found for it, with no symmetry number or entropy of conformers, so values are for one bond. Changes of conformer and of hydrogen bonds, the moves of protons away from an intermediate's centre or within the reactants' and products' complexes, and a metal's uptake of water are all taken to be fast.", "barriers_and_rates": "The barrier is the largest rise in free energy along the path, from the separate reactants, their complex, or any intermediate that is reached before that rise's top. B3LYP-D4, with estimated thermal terms, judges which minima off the path are so reached. But where such a minimum seemed deep enough to raise the barrier, and its way in lay within about 30 kJ/mol of that top, ωB97M-V at 25 °C settles it for all methods. Every method's barrier is along the path that is lowest by ωB97M-V, which needn't be its own lowest. Rates are Eyring's, with no tunnelling or recrossing. The continuum is that of pure water at 25 °C at every temperature, which is a rough stand-in for a hot or concentrated bath, and its own entropy is counted in the energy. Bringing molecules together costs a gas's entropy here, so a barrier from the separate reactants probably grows too fast with temperature, by roughly 15 kJ/mol in 100 K, and these rates give no reliable activation energy."}, "known_errors": "These calculations missed their check against measurements, in every method. On 31 measured rates of molecules in water, ωB97M-V's barriers are 13 kJ/mol (17%) off on average, which is over a hundredfold in rate. It orders 49 of 53 clearly different pairs of molecules' rates rightly, but its differences are about as far off as the measured ones are large. Against 19 etch rates of Si, Ge and their compounds, each taken as one site's barrier, it's 27 kJ/mol (30%) off, and orders only 16 of 21 clear pairs rightly, so it doesn't predict selectivities. Its 22 activation energies are 30 kJ/mol (51%) too low on average. No molecule tested an oxidation, fluoride's attack on Si, or any bond of Si or Ge but Si–O, and nothing tested HfO₂, ZrO₂, a low-k film or any III–V compound but AlN. For bonds of Ge, ωB97M-V rightly makes SiGe slower than Si in TMAH, but with a barrier 40 kJ/mol (46%) too high. That of Ge in H₂O₂ is 57 (83%) too high, which wrongly makes it slower than Si there, though it really etches far faster. In our oxidations by peroxides, ωB97M-V is on average 14 kJ/mol (about 12% of the barrier) above CCSD(T) at 100 highest saddles whose O–O is over 1.7 Å, by up to 49, but on average level with it at 292 shorter ones. So a barrier with a long O–O is probably too high, and its choice between two mechanisms with unlike O–O lengths is unreliable. The products' complex is the lowest oxidised form that was found, which may lie further steps beyond the last saddle. In our own tests, three new searches in place of the one, with an earlier and less thorough way of following them up, moved 102 barriers by 4 kJ/mol (6%) on average, 13 of them by over 10, and by at most 26. Converging and vibrating the structures again in a triple-zeta basis on every atom moved 21 smaller cases' barriers by 1.2 kJ/mol (1.4%) on average, and by at most 4. The forces leave out the grid's response. Adding it, on a finer grid, moved 34 structures' free energies by 0.3 kJ/mol on average (0.4% of a typical barrier), and by at most 3.", "separate_reactants": {"about": "The zero of every level is the cluster alone at 1 mol/L, and the etchant together with its waters at 1 mol/L, each in the continuum.", "cluster": {"centre": "Ge2", "centre's_charge": -0.03, "centre's_neighbours": [{"atoms": "Ge2–H8", "group": "H, which leaves", "length_ang": 1.548, "bond_order": 0.96, "charge": -0.06}, {"atoms": "Ge2–Si1", "group": "SiH₃", "length_ang": 2.389, "bond_order": 1.0, "charge": 0.44, "angle_from_the_leaving_atom": 109}, {"atoms": "Ge2–Ge3", "group": "GeH₃", "length_ang": 2.439, "bond_order": 0.99, "charge": 0.28, "angle_from_the_leaving_atom": 109}, {"atoms": "Ge2–Ge4", "group": "GeH₃", "length_ang": 2.439, "bond_order": 0.99, "charge": 0.28, "angle_from_the_leaving_atom": 109}], "highest_filled_eV": -9.323, "lowest_empty_eV": 1.135}, "etchant_with_its_waters": {"molecules": "C₂H₄O₃ + 3 H₂O", "highest_filled_eV": -11.032}}, "mechanism": "oxidation in one step", "lowest_path_found": [{"point": "the reactants' complex", "molecules": "C₂H₄O₃ + Ge₃SiH₁₀ + 3 H₂O", "free_energy_at_25_C_kJ_per_mol": {"ωB97M-V": 20.4, "PBE0-D3(BJ)": 21.3, "r²SCAN-D4": 24.7, "LC-ωPBE-D3(BJ)": 17.9, "ωB97M-V in C-PCM": 39.7}, "energy_without_thermal_terms_by_ωB97M-V_kJ_per_mol": -36.2, "centre": "Ge2", "centre's_charge": -0.04, "centre's_neighbours": [{"atoms": "Ge2–H5", "group": "H, which leaves", "length_ang": 1.54, "bond_order": 0.96, "charge": -0.07}, {"atoms": "Ge2–Si1", "group": "SiH₃", "length_ang": 2.388, "bond_order": 0.99, "charge": 0.45, "angle_from_the_leaving_atom": 108}, {"atoms": "Ge2–Ge3", "group": "GeH₃", "length_ang": 2.438, "bond_order": 0.99, "charge": 0.28, "angle_from_the_leaving_atom": 110}, {"atoms": "Ge2–Ge4", "group": "GeH₃", "length_ang": 2.438, "bond_order": 0.99, "charge": 0.28, "angle_from_the_leaving_atom": 108}]}, {"point": "saddle 1", "what": "Between the two ends of its descents, Ge2–O6 forms, H5–O10 forms, Ge2–H5 breaks and O6–O7 breaks.", "unstable_mode_per_cm": "793i", "that_mode_mostly_changes": ["Ge2–H5", "O6–O7", "Ge2–O6"], "free_energy_at_25_C_kJ_per_mol": {"ωB97M-V": 121.0, "PBE0-D3(BJ)": 92.2, "r²SCAN-D4": 60.9, "LC-ωPBE-D3(BJ)": 138.8, "ωB97M-V in C-PCM": 140.3}, "energy_without_thermal_terms_by_ωB97M-V_kJ_per_mol": 72.4, "centre": "Ge2", "centre's_charge": 0.01, "centre's_neighbours": [{"atoms": "Ge2–H5", "group": "H, which leaves", "length_ang": 1.636, "bond_order": 0.69, "charge": 0.02}, {"atoms": "Ge2–Si1", "group": "SiH₃", "length_ang": 2.394, "bond_order": 0.98, "charge": 0.46, "angle_from_the_leaving_atom": 103}, {"atoms": "Ge2–Ge3", "group": "GeH₃", "length_ang": 2.441, "bond_order": 0.98, "charge": 0.29, "angle_from_the_leaving_atom": 108}, {"atoms": "Ge2–Ge4", "group": "GeH₃", "length_ang": 2.439, "bond_order": 0.98, "charge": 0.3, "angle_from_the_leaving_atom": 105}, {"atoms": "Ge2–O6", "group": "OH(O)", "length_ang": 2.991, "bond_order": 0.11, "charge": -0.43, "hydrogen_bonds_accepted": 0, "angle_from_the_leaving_atom": 11}], "other_changing_bonds": [{"atoms": "O6–O7", "length_ang": 1.719, "bond_order": 0.65}]}, {"point": "the products' complex", "molecules": "Ge₃SiC₂H₁₂O₂ + 4 H₂O", "free_energy_at_25_C_kJ_per_mol": {"ωB97M-V": -341.4, "PBE0-D3(BJ)": -332.3, "r²SCAN-D4": -326.0, "LC-ωPBE-D3(BJ)": -342.5, "ωB97M-V in C-PCM": -313.1}, "energy_without_thermal_terms_by_ωB97M-V_kJ_per_mol": -403.9, "centre": "Ge2", "centre's_charge": 0.34, "centre's_neighbours": [{"atoms": "Ge2–H5", "group": "H(O), which leaves", "length_ang": 4.319, "bond_order": 0, "charge": 0.39}, {"atoms": "Ge2–Si1", "group": "SiH₃", "length_ang": 2.4, "bond_order": 0.97, "charge": 0.46}, {"atoms": "Ge2–Ge3", "group": "GeH₃", "length_ang": 2.443, "bond_order": 0.97, "charge": 0.29}, {"atoms": "Ge2–Ge4", "group": "GeH₃", "length_ang": 2.446, "bond_order": 0.96, "charge": 0.3}, {"atoms": "Ge2–O7", "group": "O(C)", "length_ang": 1.928, "bond_order": 0.59, "charge": -0.6, "hydrogen_bonds_accepted": 2}]}], "barrier": {"at_25_C_kJ_per_mol": {"ωB97M-V": 121.0, "PBE0-D3(BJ)": 92.2, "r²SCAN-D4": 60.9, "LC-ωPBE-D3(BJ)": 138.8, "ωB97M-V in C-PCM": 140.3}, "range_over_the_methods_kJ_per_mol": 79.4, "that_range_as_percent_of_ωB97M-V's_barrier": 66, "by_ωB97M-V_it_runs": "from the separate reactants to saddle 1", "its_parts_by_ωB97M-V_kJ_per_mol": {"energy_in_a_vacuum": 94.0, "the_continuum": -21.6, "zero_point_energy": -3.6, "thermal_enthalpy": 2.8, "minus_T_times_entropy": 49.4}, "the_same_rise_by_the_structures'_B3LYP-D4_kJ_per_mol": 84.6}, "rates": [{"celsius": 25, "barrier_by_ωB97M-V_kJ_per_mol": 121.0, "log10_of_the_rate_per_second_with_1_mol_per_L_of_etchant": {"ωB97M-V": -8.4, "PBE0-D3(BJ)": -3.4, "r²SCAN-D4": 2.1, "LC-ωPBE-D3(BJ)": -11.5, "ωB97M-V in C-PCM": -11.8}, "log10_of_the_dilute_rate_constant_from_the_separate_reactants_by_ωB97M-V_L_per_mol_s": -8.4}, {"celsius": 80, "barrier_by_ωB97M-V_kJ_per_mol": 130.7, "log10_of_the_rate_per_second_with_1_mol_per_L_of_etchant": {"ωB97M-V": -6.5, "PBE0-D3(BJ)": -2.2, "r²SCAN-D4": 2.4, "LC-ωPBE-D3(BJ)": -9.1, "ωB97M-V in C-PCM": -9.3}}], "net_reaction": {"about": "That bond's reaction with the neutral reagent, between separate molecules in the continuum with no explicit water, each at 1 mol/L but for water, which is pure. The path's own products may differ from these, as by taking up water. Against eight measured equilibria, ωB97M-V's net reactions are 28 kJ/mol (109%) too favourable for the four in which HF replaces a borate's OH, and 6 (47%) off on average for the rest.", "smiles": "CC(=O)OO + [SiH3][GeH]([GeH3])[GeH3] >> CC(=O)O + [OH][Ge]([SiH3])([GeH3])[GeH3]", "free_energy_at_25_C_kJ_per_mol": {"ωB97M-V": -349.3, "PBE0-D3(BJ)": -342.3, "r²SCAN-D4": -336.8, "LC-ωPBE-D3(BJ)": -350.1, "CCSD(T)": -355.7, "ωB97M-V in C-PCM": -339.6}, "energy_without_thermal_terms_by_ωB97M-V_kJ_per_mol": -356.1}, "starts_in_the_search": 8344, "doubts": ["Some of these results are doubtful; see the notes after them."], "series": ["Ge–H, with SiH₃ or GeH₃ on the centre, in which what changes is the number of GeH₃ groups on the centre", "Ge(GeH₃)₂(SiH₃)–H with each etchant"], "structures_ang": {"the separate cluster": ["Si -0.802 1.005 1.896", "Ge -0.627 -0.116 -0.207", "Ge 0.534 1.290 -1.828", "Ge 0.560 -2.231 0.048", "H -1.515 0.162 2.893", "H -1.540 2.289 1.757", "H 0.556 1.301 2.423", "H -2.052 -0.408 -0.736", "H 0.637 0.581 -3.195", "H 1.963 1.597 -1.334", "H -0.204 2.631 -2.033", "H -0.168 -3.163 1.040", "H 0.675 -2.961 -1.307", "H 1.985 -1.978 0.582"], "the reactants' complex": ["Si 3.364 0.040 -0.825", "Ge 1.000 0.243 -1.084", "Ge 0.332 2.585 -1.205", "Ge 0.215 -0.893 -3.094", "H 0.319 -0.423 0.126", "O -2.639 1.322 1.670", "O -1.256 1.650 1.825", "C -0.548 0.705 2.481", "C 0.864 1.157 2.693", "O -1.030 -0.346 2.855", "O -2.032 -2.507 -0.475", "O -2.768 0.104 -0.626", "O -0.349 -2.831 1.681", "H 4.062 0.650 -1.987", "H 3.821 0.732 0.410", "H 3.771 -1.388 -0.735", "H -1.204 2.707 -1.289", "H 0.929 3.226 -2.478", "H 0.824 3.394 0.012", "H -1.216 -0.435 -3.446", "H 0.188 -2.424 -2.891", "H 1.129 -0.581 -4.298", "H -2.656 0.846 0.768", "H 0.950 1.512 3.733", "H 1.534 0.297 2.561", "H 1.139 1.969 2.010", "H -1.541 -2.786 -1.263", "H -1.408 -2.654 0.279", "H -2.457 -0.840 -0.589", "H -2.195 0.539 -1.276", "H -0.512 -2.016 2.197", "H -0.628 -3.555 2.262"], "saddle 1": ["Si -3.561 1.728 0.493", "Ge -1.239 1.763 -0.091", "Ge 0.193 2.730 1.633", "Ge -0.779 2.710 -2.292", "H -0.870 0.176 -0.224", "O -0.316 -0.986 -0.823", "O 0.304 -2.455 -1.467", "C 0.407 -3.389 -0.558", "C 0.844 -4.715 -1.144", "O 0.177 -3.249 0.643", "O 2.020 0.190 -1.074", "O 0.385 -1.108 2.351", "O 2.771 -0.041 1.526", "H -4.054 3.122 0.640", "H -3.756 1.010 1.779", "H -4.349 1.046 -0.566", "H -0.297 4.164 1.925", "H 1.651 2.794 1.142", "H 0.128 1.908 2.934", "H -1.517 1.918 -3.389", "H -1.242 4.180 -2.339", "H 0.737 2.660 -2.571", "H 0.579 -0.516 -0.952", "H 1.720 -5.069 -0.581", "H 1.084 -4.643 -2.212", "H 0.024 -5.435 -0.997", "H 1.875 1.127 -1.276", "H 2.355 0.169 -0.139", "H 0.234 -1.804 1.670", "H -0.274 -0.424 2.158", "H 1.921 -0.405 1.884", "H 2.844 0.843 1.916"], "the products' complex": ["Si 1.512 2.742 0.119", "Ge 0.581 0.927 -1.146", "Ge -1.837 0.895 -1.490", "Ge 1.816 0.268 -3.153", "H -1.662 -0.599 2.214", "O -0.896 -0.003 2.389", "O 0.782 -0.584 0.035", "C 2.005 -0.933 0.419", "C 2.051 -2.179 1.255", "O 2.990 -0.279 0.095", "O -2.909 -1.781 1.683", "O -1.220 -2.552 -0.349", "O -1.710 2.618 2.115", "H 2.884 3.037 -0.364", "H 0.672 3.955 -0.044", "H 1.559 2.355 1.550", "H -2.609 0.860 -0.161", "H -2.215 -0.335 -2.337", "H -2.209 2.173 -2.266", "H 3.244 0.843 -3.138", "H 1.879 -1.270 -3.200", "H 1.073 0.786 -4.399", "H -0.292 -0.186 1.646", "H 1.307 -2.118 2.062", "H 1.779 -3.037 0.620", "H 3.056 -2.330 1.666", "H -3.660 -1.305 1.299", "H -2.383 -2.095 0.907", "H -0.501 -1.897 -0.225", "H -1.599 -2.332 -1.214", "H -1.426 1.674 2.195", "H -2.064 2.682 1.215"]}, "notes_on_the_results": {"doubts": ["The structures' own method gives a barrier 36 kJ/mol lower, so ωB97M-V's own saddle may lie elsewhere."]}, "run_times": ["search by a learned potential (OrbMol-v2) plus a model of solvation (32 atoms): 804 s on 32 vCPUs (AMD EPYC).", "convergence of saddles, with the descents to their ends, by B3LYP-D4 in C-PCM water, in PySCF (32 atoms): 1,970 s on 16 vCPUs (AMD EPYC).", "relaxation of the lowest candidates by B3LYP-D4 in C-PCM water, in PySCF, 2 runs (32 atoms): 988 to 1,006 s each on 16 vCPUs (AMD EPYC, Intel Xeon).", "vibrations by B3LYP-D4 in C-PCM water, in PySCF, 3 runs (32 atoms): 1,326 to 1,538 s each on 32 vCPUs (AMD EPYC).", "search by a learned potential (OrbMol-v2) plus a model of solvation, 3 runs (14 to 18 atoms): 20 to 634 s each on 16 vCPUs (AMD EPYC).", "relaxation of the lowest candidates by B3LYP-D4 in C-PCM water, in PySCF, 4 runs (8 to 18 atoms): 30 to 246 s each on 4 vCPUs (AMD EPYC).", "vibrations by B3LYP-D4 in C-PCM water, in PySCF, 3 runs (14 to 18 atoms): 206 to 214 s each on 16 vCPUs (AMD EPYC, Intel Xeon).", "search by a learned potential (OrbMol-v2) plus a model of solvation, 2 runs (8 to 9 atoms): 22 to 279 s each on 4 vCPUs (AMD EPYC).", "vibrations by B3LYP-D4 in C-PCM water, in PySCF, 2 runs (8 to 9 atoms): 50 to 58 s each on 4 vCPUs (AMD EPYC).", "relaxation of the lowest candidates by B3LYP-D4 in C-PCM water, in PySCF (15 atoms): 194 s on 8 vCPUs (AMD EPYC).", "def2-TZVPD single points in PySCF, in four functionals in SMD water, and in ωB97M-V also in C-PCM and a vacuum, 3 runs (32 atoms): 826 to 1,022 s each on 8 vCPUs (AMD EPYC).", "def2-TZVPD single points in PySCF, in four functionals in SMD water, and in ωB97M-V also in C-PCM and a vacuum, 5 runs (8 to 18 atoms): 44 to 325 s each on 4 vCPUs (AMD EPYC)."]}